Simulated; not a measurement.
{"formula": "Y2RhIr3P4", "space_group": "P-4m2", "property": "electric field gradients and quadrupole couplings", "method": {"name": "r²SCAN", "program": "dft", "known_error": "These runs use's own PAW data, which differ from the ground state's."}, "notes": ["The gradients are for atoms at rest. Vzz is the tensor's principal value of largest size. A coupling is the size of eQVzz/h, for the isotope's tabulated quadrupole moment Q (Stone, IAEA, INDC(NDS)-0833, 2021). A site's number counts its element's sites in the structure's order.", "Spin–orbit coupling is left out, which can move the gradients at and beside Ir. In our tests it moved some heavy elements' by next to nothing, and Bi's in Bi₂Se₃ by over half."], "caution": "Some of these results are doubtful; see the notes after them.", "values": {"sites": {"Y": {"Vzz_1e21_V_per_m2": 0.48, "asymmetry": 0.4}, "Rh": {"Vzz_1e21_V_per_m2": -7.63, "asymmetry": 0.0}, "Ir1": {"Vzz_1e21_V_per_m2": -18.6, "asymmetry": 0.0, "Vzz_axis": "along c", "isotope": "191Ir", "quadrupole_coupling_size_MHz": 368, "highest_NQR_line_MHz": 184}, "Ir2": {"Vzz_1e21_V_per_m2": -3.99, "asymmetry": 0.35, "Vzz_axis": "along c (towards a neighbouring P)", "isotope": "191Ir", "quadrupole_coupling_size_MHz": 78.8, "highest_NQR_line_MHz": 40.2}, "P1": {"Vzz_1e21_V_per_m2": -1.55, "asymmetry": 0.0}, "P2": {"Vzz_1e21_V_per_m2": -1.37, "asymmetry": 0.0}, "P3": {"Vzz_1e21_V_per_m2": -1.83, "asymmetry": 0.25}}}, "structure": {"cell": {"a": 4.119, "c": 9.465}, "sites": [["Y", "2g", 0, 0.5, 0.2579], ["Rh", "1a", 0, 0, 0], ["Ir", "1b", 0.5, 0.5, 0], ["Ir", "2g", 0, 0.5, 0.614], ["P", "1c", 0.5, 0.5, 0.5], ["P", "1d", 0, 0, 0.5], ["P", "2g", 0, 0.5, 0.8602]], "relaxed_in": "r²SCAN", "starting_structure": "a calculated one from the Alexandria database"}, "ground_state": {"method": "r²SCAN", "program": "dft", "energy_above_hull_meV_per_atom": 44, "magnetic_order": "none"}, "notes_on_the_results": {"notes": ["By Löwdin's projections in the DFT code, Ir1's d orbitals hold 8.07 electrons, and dxy + dx²−y² − (dxz + dyz)/2 − dz² is −0.13, with z along the axis of Vzz; Ir2's d orbitals hold 8.05 electrons, and dxy + dx²−y² − (dxz + dyz)/2 − dz² is −0.10, with z along the axis of Vzz. These counts move charge from anions to cations, so they compare only between sites with like neighbours, and to about 0.03 electron. A positive imbalance makes Vzz more positive, but uneven p orbitals, which aren't counted, often outweigh it.", "The gradient at Ir1 and Ir2 is less sure than the known error says.", "At Y, Rh, P1, P2 and P3, a coarser mesh of k-points may change the gradient by up to a quarter, or by 0.04 × 10²¹ V/m² where it is small."]}, "run_times": {"this_property": ["r²SCAN single point with electric field gradients (10 atoms, 2,352 k-points): 2.1 min on 4 vCPUs (Intel Xeon).", "r²SCAN single point with electric field gradients on a coarser k-mesh as a check (10 atoms, 1,152 k-points): 25 s on 4 vCPUs (Intel Xeon).", "r²SCAN single point (10 atoms, 576 k-points): 36 s on 4 vCPUs (AMD EPYC).", "Together these used 13 vCPU-minutes."]}}